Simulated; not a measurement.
{"formula": "MnPd", "space_group": "P4/mmm", "property": "relaxed structure and ground state", "method": {"name": "PBEsol", "program": "dft", "in_general": "The crystal is relaxed with density functional theory in a plane-wave PAW code, using PBEsol, a GGA functional, with spin. DFT starts from a learned potential's guess (PET-MAD or PET-OMat) where that lies near the starting structure, and from the starting structure too where the guess goes far. A few collinear magnetic orders are tried wherever a moment survives, and the relaxation keeps the starting symmetry unless such an order lowers it. All this is at 0 K, for perfectly ordered crystals, without zero-point energy, spin–orbit coupling, a Hubbard U or long-range dispersion forces."}, "structure": {"cell": {"a": 2.746, "c": 3.669}, "sites": [["Mn", "1a", 0, 0, 0], ["Pd", "1d", 0.5, 0.5, 0.5]], "relaxed_in": "PBEsol", "starting_structure": "a calculated one from the Materials Project", "before_relaxation": {"space_group": "Pm-3m", "cell": {"a": 3.11}, "sites": [["Mn", "1a", 0, 0, 0], ["Pd", "1b", 0.5, 0.5, 0.5]]}}, "values": {"volume_Å3_per_atom": 13.84, "density_g_per_cm3": 9.68, "formation_energy_eV_per_atom": -0.201, "band_gap_eV": 0.0, "magnetic_order": "antiferromagnetic", "net_spin_moment_μB_per_formula_unit": 0.0, "largest_atomic_spin_moment_μB": 3.62}, "measured": ["Measured at an unlisted temperature: a = 2.877 Å and c = 3.585 Å (Philosophical Magazine, Serie 8 16, 1063, 1967; COD 1522067). The relaxed volume is 6.8% smaller."], "notes_on_the_results": {"notes": ["Relaxed MnPd: space group P4/mmm, 2 atoms in the primitive cell, 13.84 Å³ per atom, 9.68 g/cm³", "The crystal began in space group Pm-3m with 2 atoms in the primitive cell, and lost some of that symmetry.", "Neighbours: Mn has 8 Pd at 2.67 Å and 4 Mn at 2.75 Å [cuboctahedron]. Pd has 8 Mn at 2.67 Å and 4 Pd at 2.75 Å [cuboctahedron].", "Formation energy: −0.201 eV per atom, from α-Mn (space group I-43m, taken as ferrimagnetic, unlike the real metal) and fcc Pd (space group Fm-3m).", "Magnetism: antiferromagnetic, with no net moment. Spins are opposed in all of the Mn–Mn pairs at 2.75 Å and in none at 3.67 Å. The spins form alternating (110) layers, 1.9 Å apart. The moments within atomic spheres, whose radii are about 0.4 of each atom's shortest bond and so grow with it, are Mn ±3.62 μB.", "This is the lowest state found from eight collinear starts. On the structure relaxed from parallel spins, rougher runs with fewer k-points give the states these energies in meV per Mn, by the share of Mn–Mn pairs that are opposed: all at 3.07 Å and none at 4.34 Å, −84; this order (2/3 at 3.07 Å and 2/3 at 4.34 Å), −61; 2/3 at 3.07 Å and half at 4.34 Å, −59; 5/6 at 3.07 Å and 1/3 at 4.34 Å, −42; parallel, 0. With each relaxed and with the full k-points, this state lies 341 meV per Mn below parallel spins. The order that is lowest in the list was relaxed too, and ended clearly higher. The list leaves out further states, from −42 up.", "This order ends lower than in the list, after a relaxation that strains the crystal by up to 17.8%.", "Band gap (PBEsol): none, so it is a metal. Its electrons could fill whole bands, but these overlap the next by at least 1.65 eV. The density of states at the Fermi level, averaged over about 0.1 eV, is 0.17 per eV per atom."]}, "run_times": {"this_calculation": ["PBEsol single point, 10 runs (spin-polarised): from 1 s (2 atoms, 500 k-points) to 15 s (8 atoms, 512 k-points, light settings) on 4 vCPUs, summing to 63 s.", "PBEsol relaxation, 5 runs (spin-polarised): from 9 s (2 atoms, 3,456 k-points, 5 steps) to 38 s (4 atoms, 648 k-points, 10 steps) on 4 vCPUs, summing to 92 s.", "PBEsol relaxation (4 atoms, 3,744 k-points, spin-polarised, 5 steps): 61 s on 16 vCPUs (AMD EPYC).", "PBEsol single point with band energies (4 atoms, 3,744 k-points, bands at 322 k-points, spin-polarised): 21 s on 4 vCPUs (Intel Xeon).", "Together these used 28 vCPU-minutes."]}}